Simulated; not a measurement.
{"formula": "Ca4MgAg", "space_group": "P4/mmm", "property": "orbital make-up of the electronic states", "method": {"name": "r²SCAN, with Löwdin's projections of the states", "program": "our DFT code", "known_error": "In our tests on 61 crystals, our DFT code and VASP agreed within 0.05 eV on a centre and 1 point on a share nine times in ten, but another choice of orbitals often changes a share by 10 to 60% of itself, and typically moves a centre by 0.1 eV, or by 0.3 for an early metal's d and 0.7 for a metal's p."}, "notes": ["Our DFT code projects the states on free atoms' orbitals, made orthogonal by Löwdin's method, and our own script averages over energy, so counts and shares are approximate.", "A shell's centre is the mean energy of the middle 80% of its filled states, over all its element's atoms, and its marks are the means around their 10% and 90% points. Its count includes its share of the bonds, so a formally empty shell has one too.", "Energies are from the Fermi level, and states are counted down to −12 eV. A shell may have gaps between its marks, so its centre is a mean and needn't be a level. Weight in a distant band can pull a mark far out, and the centre too.", "Densities of states are of both spins, and are converged to about 5%, except beside narrow peaks and in dips. Those at the Fermi level are averaged over about 0.1 eV, so beside a steep edge they take in its tail.", "The rest of the states lies in shells that aren't named, such as most elements' outer s, or in no orbital, as between the atoms. Most metals' empty p shells aren't projected on, so their neighbours' counts and shares take in part of that weight.", "The empty d shell of Ca is projected on for the shares, and not for the counts.", "The d shell of Ca is wide enough to take in part of the neighbours' states, so its weight at the Fermi level can be too high."], "values": {"filled_shells": {"Ag 4d": {"electrons_per_atom": 9.9, "centre_eV": -4.95, "lower_mark_eV": -5.2, "upper_mark_eV": -4.7}}, "states_at_the_fermi_level_per_eV_per_atom": 0.91, "mean_states_per_eV_per_atom_in_ranges_from_the_fermi_level": {"−1.5 to 0 eV": 0.59, "−0.3 to 0 eV": 0.93, "0 to 0.3 eV": 0.88, "0 to 1.5 eV": 0.97}, "shares_at_the_fermi_level_percent": {"Ca 3d": 61, "Ag 4d": 1, "the rest": 39}, "states_at_the_fermi_level_per_eV_per_atom_of_its_element": {"Ca 3d": 0.84, "Ag 4d": 0.028}}, "structure": {"cell": {"a": 3.788, "c": 13.779}, "sites": [["Ca", "2g", 0, 0, 0.3713], ["Ca", "2h", 0.5, 0.5, 0.1555], ["Mg", "1a", 0, 0, 0], ["Ag", "1d", 0.5, 0.5, 0.5]], "relaxed_in": "r²SCAN", "starting_structure": "a calculated one from the Alexandria database"}, "ground_state": {"method": "r²SCAN", "program": "our DFT code", "energy_above_hull_meV_per_atom": 38, "magnetic_order": "none"}, "notes_on_the_results": {"notes": ["Within 1.5 eV of the Fermi level the density of states, per eV and atom and averaged over about 0.1 eV, is highest (1.42) at +1.10 eV. Within 1.5 eV of the Fermi level it is lowest (0.44) at −1.20 eV.", "The remaining notes are on the crystal's structure and ground state.", "The crystal lies 38 meV per atom above another structure of this formula, one built by analogy with a form of Ca₄MgAu, in space group F-43m."]}, "run_times": {"this_property": ["Our DFT code, r²SCAN single point with density of states, 2 runs (6 atoms, 243 k-points, 1,445-point k-mesh for the density of states): 48 to 49 s each on 4 vCPUs (Intel Xeon).", "Of these, the runs added for the analysis of the shells (methods run: r²SCAN) used 3.2 vCPU-minutes.", "Of these, the runs added for the analysis of the Fermi level (methods run: r²SCAN) used 3.3 vCPU-minutes.", "A calculation may also rest on runs that weren't added for it."]}}